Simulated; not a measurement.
{"material": "MgCu4Sn", "space_group": "F-43m (216)", "method": "Plane-wave PAW DFT in our DFT code, on a perfect, fully ordered crystal, which may really be disordered, or stable only at another pressure or temperature. The main method, r²SCAN, relaxed it at 0 K within its space group, and searched its primitive cell for a lower electronic or magnetic state. Its Fermi surface is in r²SCAN, PBEsol, LAK (the meta-GGA of Lebeda, Aschebrock and Kümmel), HSE06 and r²SCAN with spin–orbit coupling, all from that structure and any moments, with no further search. Spin–orbit coupling is left out unless it's named. The interpolated bands were cut into sheets at a row of energies, for a thermal mean at 295 K, and Chambers's formula was summed over the electrons' semiclassical orbits on them, without magnetic breakdown. Except in any section on phonons, the scattering isn't calculated. Every state is assumed to have either the same mean free path λ or the same relaxation time, whose size then cancels from the weak-field Hall coefficient.", "definitions": "The Hall tensor R is that of E = (R B) × J, and is negative for electrons. Its mean is a third of its trace. The Hall density is 1/|eR|, from that mean, and counts the carriers only for a single round pocket. ρλ is the resistivity times an equal path, and its mean is that of the mean conductivity. The Hall mobility is the size of the mean R over the mean resistivity, so in an anisotropic metal it mixes directions. It's left out where the anisotropy is extreme, or puts it above the mobility for every choice of axes. The ballistic conductance is per area of the named plane. x lies along a, y in the plane of a and b, and z at right angles to both.", "tests": "Our tests, as shares of a Hall tensor's largest component (or of 0.5e-10 m³/C, if that is more), for assumed scattering: in the main method, finer meshes and sheets moved about 4,000 metals' tensors at 0 K by a median 0.3%, about one in 100 by over 10%, and the worst by 56%. Our own sum over the triangles stands in for the orbits where the usual sheets failed, where ρλ differs over tenfold between directions, or where the tensors at 0 and 295 K lie very far apart. In PBEsol, VASP with BoltzTraP2 repeated 131 cells of up to 8 atoms within a median 2.5% for equal paths and 5% for equal times, though a tenth were over about 20% off, and the worst 73%. The finer settings moved the mean transverse magnetoresistance at 100 T nm by a median 0.3% of itself and up to 20%, where it's over 0.001%. HSE06's k-mesh is twice as coarse as the others', and neither it nor the phonons' meshes were tested.", "lab_check": "Our Hall coefficients missed their lab check, which was fixed beforehand for equal paths. In 15 nonmagnetic compounds at room temperature, two of them silicides and none an aluminide, the main method's differed from the measured ones by a median 59%, with one sign wrong, and 5 of 14 elements' signs were wrong too. For equal times the compounds' differed by 57%, with no sign wrong. With the phonons' own scattering they differed by 39%, with no sign wrong, in the 14 that gave a value. Most of the measurements are of films or were read off figures, and three doubtful ones were left out. Other studies of three of our worst misses, which we looked for only afterwards, differ from those used by up to tenfold and lie nearer to ours, so these figures may overstate our errors up to twofold.", "series": ["Crystals in F-43m with 4 Cu, 1 Mg and 1 X in the primitive cell: Hall coefficients"], "doubts": ["Some of these results are doubtful; see the notes after them."], "with_the_phonons'_scattering": "Its phonons weren't calculated, so its stability is unchecked too.", "Hall_coefficient_at_295_K_for_assumed_scattering_1e-10_m3_C": {"r²SCAN": {"equal_mean_free_paths": 3.72, "equal_relaxation_times": -2.46}, "PBEsol": {"equal_mean_free_paths": 3.67, "equal_relaxation_times": -2.24}, "LAK": {"equal_mean_free_paths": 3.48, "equal_relaxation_times": -2.71}, "HSE06": {"equal_mean_free_paths": 4.09, "equal_relaxation_times": -2.74}, "r²SCAN with spin–orbit coupling": {"equal_mean_free_paths": 3.75, "equal_relaxation_times": -2.48}}, "its_mean_for_equal_paths": {"sign": "All 5 methods with a value have it positive, though they share that assumption.", "range_across_methods_1e-10_m3_C": 0.61, "as_percent_of_their_mean_size": 16.0, "equal_times_give_the_opposite_sign_in": ["r²SCAN", "PBEsol", "LAK", "HSE06", "r²SCAN with spin–orbit coupling"]}, "by_band_in_r²SCAN_for_equal_paths": {"about": "The bands near the Fermi level, upwards in energy, but for those with next to no part. Two that a screw axis sticks together on a face of the zone count as one.", "bands": [{"percent_of_the_conductivity": 56.6, "part_of_the_mean_Hall_coefficient_1e-10_m3_C": 10.2}, {"percent_of_the_conductivity": 43.4, "part_of_the_mean_Hall_coefficient_1e-10_m3_C": -6.49}]}, "magnetoresistance": {"about": "The rise of the resistivity in a field, in % and to no finer than 0.001, for equal paths. It depends only on the field times the path. A mean is over fields and currents along x, y and z. These values have no lab check.", "transverse_mean": {"r²SCAN": {"100 T nm": 1.2, "1000 T nm": 61.0}, "PBEsol": {"100 T nm": 1.3, "1000 T nm": 60.0}, "LAK": {"100 T nm": 1.2, "1000 T nm": 60.0}, "HSE06": {"100 T nm": 1.3, "1000 T nm": 63.0}, "r²SCAN with spin–orbit coupling": {"100 T nm": 1.3, "1000 T nm": 61.0}}, "longitudinal_mean": {"r²SCAN": {"100 T nm": 0.41, "1000 T nm": 11.0}, "PBEsol": {"100 T nm": 0.43, "1000 T nm": 12.0}, "LAK": {"100 T nm": 0.38, "1000 T nm": 10.0}, "HSE06": {"100 T nm": 0.43, "1000 T nm": 11.0}, "r²SCAN with spin–orbit coupling": {"100 T nm": 0.41, "1000 T nm": 11.0}}}, "Fermi_surface": {"r²SCAN": {"rho_lambda_1e-16_ohm_m2": 23.2, "mean_speed_1e5_m_s": 8.61, "ballistic_conductance_1e15_S_m2": {"(001)": 0.314, "(110)": 0.329, "(111)": 0.315}}, "PBEsol": {"rho_lambda_1e-16_ohm_m2": 22.1, "mean_speed_1e5_m_s": 8.4, "ballistic_conductance_1e15_S_m2": {"(001)": 0.329, "(110)": 0.346, "(111)": 0.331}}, "LAK": {"rho_lambda_1e-16_ohm_m2": 22.9, "mean_speed_1e5_m_s": 8.53, "ballistic_conductance_1e15_S_m2": {"(001)": 0.318, "(110)": 0.332, "(111)": 0.317}}, "HSE06": {"rho_lambda_1e-16_ohm_m2": 24.0, "mean_speed_1e5_m_s": 10.2, "ballistic_conductance_1e15_S_m2": {"(001)": 0.302, "(110)": 0.317, "(111)": 0.304}}, "r²SCAN with spin–orbit coupling": {"rho_lambda_1e-16_ohm_m2": 23.3, "mean_speed_1e5_m_s": 8.58, "ballistic_conductance_1e15_S_m2": {"(001)": 0.312, "(110)": 0.328, "(111)": 0.314}}}, "at_0_K": {"Hall_coefficient_1e-10_m3_C": {"r²SCAN": {"equal_mean_free_paths": 3.73, "equal_relaxation_times": -2.44}}, "largest_change_of_a_component_with_finer_meshes_and_sheets_in_r²SCAN": {"equal_mean_free_paths": {"1e-10_m3_C": 0.006, "percent_of_the_largest_component": 0.2}, "equal_relaxation_times": {"1e-10_m3_C": 0.009, "percent_of_the_largest_component": 0.4}}}, "copper_calculated_likewise": {"Hall_coefficient_at_295_K_1e-10_m3_C": {"with_the_phonons'_scattering": {"r²SCAN": -0.399, "PBEsol": -0.389, "RPBE": -0.477}, "equal_mean_free_paths": {"r²SCAN": -0.357, "PBEsol": -0.358, "LAK": -0.35, "HSE06": -0.375}, "equal_relaxation_times": {"r²SCAN": -0.452, "PBEsol": -0.453, "LAK": -0.444, "HSE06": -0.472}}, "transverse_magnetoresistance_at_100_T_nm_percent": {"r²SCAN": 0.027, "PBEsol": 0.027, "LAK": 0.027, "HSE06": 0.028}}, "structure_in_r²SCAN": {"conventional_cell": {"lengths_A": [6.9879, 6.9879, 6.9879], "angles_deg": [90.0, 90.0, 90.0]}, "primitive_vectors_A": [[0.0, 3.494, 3.494], [3.494, 0.0, 3.494], [3.494, 3.494, 0.0]], "fractional_sites": [["Mg", 0.0, 0.0, 0.0], ["Cu", 0.6255, 0.6255, 0.6255], ["Cu", 0.6255, 0.6255, 0.1236], ["Cu", 0.6255, 0.1236, 0.6255], ["Cu", 0.1236, 0.6255, 0.6255], ["Sn", 0.25, 0.25, 0.25]]}, "notes_on_the_results": {"doubts": ["The mean Hall coefficient's sign depends on the scattering: r²SCAN's for equal paths is the opposite of that for equal times, and so may be wrong.", "In r²SCAN its bands' parts of the mean Hall coefficient for equal paths nearly cancel, so unequal scattering could change even its sign."]}, "run_times": ["r²SCAN relaxation of the crystal, with a search for lower electronic states, in our DFT code (6 atoms): 75 s on 32 vCPUs (Intel Xeon).", "r²SCAN Fermi sheets at 295 K, with their orbits in a magnetic field, in our DFT code (6 atoms): 85 s on 16 vCPUs (Intel Xeon).", "r²SCAN Fermi sheets at 0 K, with their orbits in a magnetic field, in our DFT code, 2 runs (6 atoms): 17 to 18 s each on 16 vCPUs (AMD EPYC, Intel Xeon).", "PBEsol Fermi sheets at 295 K, with their orbits in a magnetic field, in our DFT code (6 atoms): 34 s on 16 vCPUs (AMD EPYC).", "LAK Fermi sheets at 295 K, with their orbits in a magnetic field, in our DFT code (6 atoms): 45 s on 16 vCPUs (Intel Xeon).", "HSE06 Fermi sheets at 295 K, with their orbits in a magnetic field, in our DFT code (6 atoms): 219 s on 16 vCPUs (Intel Xeon).", "r²SCAN with spin–orbit coupling Fermi sheets at 295 K, with their orbits in a magnetic field, in our DFT code (6 atoms): 56 s on 16 vCPUs (AMD EPYC)."]}